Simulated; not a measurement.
{"series": "H between two crystals of Mo(110)", "what_changes": "its amount", "about": "These values are gathered from the members' own records, and the series may have further members that aren't given here. A pair of members is compared in the methods that have both. The methods disagree on it if two put it in opposite orders, each by more than any stated margin, and it's otherwise too close to tell if one is within that margin. Signs are counted likewise. A percentage is null where the mean size is within the margin. Agreement between methods doesn't show that they're right.", "quantities": [{"quantity": "the specific resistance at 300 K, in fΩ m²", "methods_and_checks": ["Landauer transmission at zero bias between perfect leads, by plane-wave DFT, with every method on one structure. The value is 1/G − (1/G₁ + 1/G₂)/2, where G₁ and G₂ are the ballistic conductances of the two leads alone. A join with foreign atoms is in the lowest form that was found with the conductors' faces free to rearrange, and not as a process would leave it. Leads of one conductor are aligned or twinned, so their clean join has no ordinary grain boundary and little or no resistance, whereas two conductors' has its own. Its values can differ twofold between nearly tied forms, or between repeats. This method missed its lab check. On sharp joins of 27 pairs of elemental metals, the main method differed from the resistances measured in cold, mostly sputtered multilayers by a factor of 1.8 on average, with 16 too high, and several off by over threefold. A magnet counted by a quarter of the sum of its two spins' resistances. Without the 4 pairs that mix most in those samples the mean factor was 1.6. Where two pairs' measurements differ by over 75%, it ordered them rightly 83% of the time. Through a layer of h-BN it was many orders of magnitude under the one measurement, whose transferred sheet may not have been in clean contact. We found no usable measurement for a conducting liner, a residue or a compound's join."], "members": [{"member": "about 3 H atoms per nm²", "note": "It has 3.6 per nm². From the bottom up, the repeat's layers of atoms around the H are 8 Mo / 8 Mo / 1 H / 8 Mo + 1 H / 8 Mo / 8 Mo, with 2.2, 0.6, 1.7, 2.2 and 2.2 Å between their mean heights. The plane there that the fewest bonds between the leads' atoms cross has 99% as many as in the lower crystal, counting a bond as fading from 2.81 to 3.14 Å. Other forms, in r²SCAN: 0.11 (0.00 J/m² higher) and 0.104 (0.01 J/m² higher).", "r²SCAN": 0.107, "PBEsol": 0.0978, "LAK": 0.12}, {"member": "about 7.5 H atoms per nm²", "note": "It has 7.1 per nm². The given form has 1 fewer of the conductor's atoms than two perfect faces. That takes diffusion, so a real interface needn't reach it. From the bottom up, the repeat's layers of atoms around the H are 8 Mo / 8 Mo / 7 Mo + 2 H / 2 H / 8 Mo / 8 Mo, with 2.2, 2.2, 0.7, 1.6 and 2.2 Å between their mean heights. The plane there that the fewest bonds between the leads' atoms cross has 88% as many as in the lower crystal, counting a bond as fading from 2.81 to 3.14 Å. Other forms, in r²SCAN: 0.225 (0.14 J/m² higher) and 0.236 (0.14 J/m² higher).", "r²SCAN": 0.305, "PBEsol": 0.279, "LAK": 0.335}, {"member": "about 12 H atoms per nm²", "note": "It has 12.5 per nm². From the bottom up, the repeat's layers of atoms around the H are 8 Mo / 8 Mo / 2 H / 7 Mo + 5 H (over 1.6 Å) / 8 Mo / 8 Mo, with 2.2, 1.1, 1.4, 2.0 and 2.2 Å between their mean heights. The plane there that the fewest bonds between the leads' atoms cross has 85% as many as in the lower crystal, counting a bond as fading from 2.81 to 3.14 Å. Other forms, in r²SCAN: 0.363 (0.01 J/m² higher) and 0.347 (0.01 J/m² higher).", "r²SCAN": 0.348, "PBEsol": 0.32, "LAK": 0.385}], "agreement": {"margin": 0.02, "all methods": {"on_each_member's_sign": {"agree": 3, "disagree": 0}, "on_each_pair's_order": {"agree": 3, "disagree": 0}}, "PBEsol against r²SCAN": {"on_each_member's_sign": {"agree": 3, "disagree": 0}, "on_each_pair's_order": {"agree": 3, "disagree": 0}, "mean_difference": -0.0211, "mean_absolute_difference_as_percent_of_the_mean_size": 8.3, "mean_absolute_difference_in_changes_between_members_as_percent_of_their_mean_size": 7.8}, "LAK against r²SCAN": {"on_each_member's_sign": {"agree": 3, "disagree": 0}, "on_each_pair's_order": {"agree": 3, "disagree": 0}, "mean_difference": 0.0267, "mean_absolute_difference_as_percent_of_the_mean_size": 10.5, "mean_absolute_difference_in_changes_between_members_as_percent_of_their_mean_size": 10.0}}}, {"quantity": "the least work of separation that was found, with the foreign atoms free to take either face, in J/m²", "methods_and_checks": ["Plane-wave DFT, at 0 K, with the other methods as single points. A join with foreign atoms is in the lowest form that was found with the conductors' faces free to rearrange, and not as a process would leave it. Leads of one conductor are aligned or twinned, so their clean join has no ordinary grain boundary and little or no resistance, whereas two conductors' has its own. Its values can differ twofold between nearly tied forms, or between repeats. The work of separation is the least that was found for a cut at the join, with the foreign atoms free to take any place on either face, so a fast crack may need more. The leads' atoms only relax after each such move, though that can rebuild a face. None comes from or goes to the bulk on parting, so the faces keep any vacancies of the join. Works of adhesion missed our lab check, on 12 similar pairs, nearly all with Cu. Clean cells at 0 K differed from the measurements, most of which were made hot, by 99% of their size on average (10 too high)."], "members": [{"member": "about 3 H atoms per nm²", "note": "It has 3.6 per nm². From the bottom up, the repeat's layers of atoms around the H are 8 Mo / 8 Mo / 1 H / 8 Mo + 1 H / 8 Mo / 8 Mo, with 2.2, 0.6, 1.7, 2.2 and 2.2 Å between their mean heights. The plane there that the fewest bonds between the leads' atoms cross has 99% as many as in the lower crystal, counting a bond as fading from 2.81 to 3.14 Å.", "r²SCAN": 5.29, "PBEsol": 5.5, "RPBE": 4.56}, {"member": "about 7.5 H atoms per nm²", "note": "It has 7.1 per nm². The given form has 1 fewer of the conductor's atoms than two perfect faces. That takes diffusion, so a real interface needn't reach it. From the bottom up, the repeat's layers of atoms around the H are 8 Mo / 8 Mo / 7 Mo + 2 H / 2 H / 8 Mo / 8 Mo, with 2.2, 2.2, 0.7, 1.6 and 2.2 Å between their mean heights. The plane there that the fewest bonds between the leads' atoms cross has 88% as many as in the lower crystal, counting a bond as fading from 2.81 to 3.14 Å.", "r²SCAN": 5.04, "PBEsol": 5.33, "RPBE": 4.33}, {"member": "about 12 H atoms per nm²", "note": "It has 12.5 per nm². From the bottom up, the repeat's layers of atoms around the H are 8 Mo / 8 Mo / 2 H / 7 Mo + 5 H (over 1.6 Å) / 8 Mo / 8 Mo, with 2.2, 1.1, 1.4, 2.0 and 2.2 Å between their mean heights. The plane there that the fewest bonds between the leads' atoms cross has 85% as many as in the lower crystal, counting a bond as fading from 2.81 to 3.14 Å.", "r²SCAN": 4.2, "PBEsol": 4.53, "RPBE": 3.54}], "agreement": {"margin": 0.05, "all methods": {"on_each_member's_sign": {"agree": 3, "disagree": 0}, "on_each_pair's_order": {"agree": 3, "disagree": 0}}, "PBEsol against r²SCAN": {"on_each_member's_sign": {"agree": 3, "disagree": 0}, "on_each_pair's_order": {"agree": 3, "disagree": 0}, "mean_difference": 0.277, "mean_absolute_difference_as_percent_of_the_mean_size": 5.7, "mean_absolute_difference_in_changes_between_members_as_percent_of_their_mean_size": 11.0}, "RPBE against r²SCAN": {"on_each_member's_sign": {"agree": 3, "disagree": 0}, "on_each_pair's_order": {"agree": 3, "disagree": 0}, "mean_difference": -0.7, "mean_absolute_difference_as_percent_of_the_mean_size": 14.5, "mean_absolute_difference_in_changes_between_members_as_percent_of_their_mean_size": 6.4}}}]}